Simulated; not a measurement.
{"formula": "ScPdZnGa", "space_group": "F-43m", "property": "plasma frequency and Fermi velocity", "method": {"name": "r²SCAN", "program": "The DFT code and BoltzTraP2 26.3.1", "known_error": "In our tests on 28 metals, its plasma frequencies missed the measured ones by 13% in the median and were mostly too high, most of all in the magnets Fe and FeSn, at 1.7 and 2.6 times the measured."}, "notes": ["BoltzTraP2 interpolated the bands from 286 irreducible k-points. The sums over the Fermi surface are at 300 K, without spin–orbit coupling. The plasma frequency is Drude's, unscreened. All electrons are taken to have one mean free path λ, which isn't calculated. Correlations that make electrons heavier are left out."], "values": {"plasma_frequency_eV": 4.84, "rms_fermi_velocity_1e5_m_per_s": 6.29, "resistivity_times_mean_free_path_1e-16_ohm_m2": 13.7}, "structure": {"cell": {"a": 6.335}, "sites": [["Sc", "4a", 0, 0, 0], ["Pd", "4c", 0.25, 0.25, 0.25], ["Zn", "4d", 0.75, 0.75, 0.75], ["Ga", "4b", 0.5, 0.5, 0.5]], "relaxed_in": "r²SCAN", "starting_structure": "a calculated one from the Alexandria database"}, "ground_state": {"method": "r²SCAN", "program": "dft", "energy_above_hull_meV_per_atom": 93, "magnetic_order": "none"}, "notes_on_the_results": {"notes": ["On their own k-mesh, these sums have 0.36 states per eV and atom at the Fermi level."]}, "run_times": {"this_property": ["r²SCAN single point with band energies, 5 runs (4 atoms, 9×9×9 k-mesh): from 12 s (bands at 56 k-points) to 31 s (bands at 320 k-points) on 4 vCPUs (Intel Xeon), summing to 92 s.", "BoltzTraP2, band interpolation and Boltzmann transport, 3 runs (4 atoms, 4 bands): from 8 s (56 irreducible k-points) to 12 s (286 irreducible k-points) on 4 vCPUs (AMD EPYC), summing to 30 s.", "Together these used 8.1 vCPU-minutes."]}}